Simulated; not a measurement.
{"formula": "Nb2NiSe2S4", "space_group": "C2/m", "property": "lattice thermal conductivity", "of": {"temperature_K": 300}, "method": {"name": "the phonons' Boltzmann equation with three-phonon, four-phonon and isotope scattering but none by electrons, and wave-like tunnelling between branches, on forces from r²SCAN+rVV10", "program": "The DFT code, phono3py 4.13 and FourPhonon 1.3, with our own scripts for the force constants", "known_error": "In our test on six metals, against the lattice's part in published calculations that have the electrons' scattering, three came within 15% and three were about 2 to 4 times too high, and four carbides and nitrides that we checked for their high values were 4 to 9 times too high."}, "notes": ["Se and S are ordered here on sites with like surroundings, over which a real sample may mix them at random. The conductivity is the ordered model's. Scattering by disorder is left out, so the disordered alloy's may be several times lower, above all where it mixes unlike masses.", "The conductivity is a mean over directions, for the perfect lattice as it is at 0 K, whether or not that survives to this temperature.", "The force constants were fitted to the forces in 158 randomly displaced supercells, without the long-range forces of Born charges, which need a gap.", "Across weak bonds the value is the least sure: in three layered crystals, other random supercells moved it by 11 to 24%, and the ratio of the best direction to the worst by up to 37%.", "The strongest bonds set the cubic forces' share, which says little of a loosely held atom.", "The carriers' medians are weighted by the heat that each mode carries, and that of the free path needn't be the product of the other two. These medians follow whichever modes still carry the heat, so more scattering can raise them.", "The carriers' speed along a direction is only its part that way, and the figures that name no direction are of the mean.", "Branches are counted from the lowest at each wavevector.", "The phonons' mesh has 1,330 wavevectors, and a listed mode's share of the heat is that of all its equivalent wavevectors together. The modes nearest Γ also stand for the longer waves that the mesh misses, so their shares, and those of the lowest frequencies, depend on the mesh.", "Tunnelling between branches is in the conductivity, and is left out of the shares of the heat and of the medians.", "The grains' walls are taken to scatter every phonon. The values by axis within one grain include tunnelling.", "An element's sites are numbered in the order in which the structure lists them.", "The heat capacity and the diffusivity too are the vibrations' alone.", "The supercells' electrons are smeared by 0.2 eV, which weakens any anomaly that comes from the Fermi surface.", "Wavevectors q are in the reciprocal axes of the conventional cell."], "values": {"conductivity_W_per_m_K": 17, "conductivity_by_axis_W_per_m_K": {"a": 2.5, "b": 30, "c": 12}, "principal_conductivities_W_per_m_K": [2.0, 18, 30], "isotopically_pure_conductivity_W_per_m_K": 17, "conductivity_in_100_nm_grains_W_per_m_K": 8.7, "conductivity_by_axis_within_one_100_nm_grain_W_per_m_K": {"a": 1.1, "b": 17, "c": 5.7}, "frequency_below_which_heat_is_carried_in_100_nm_grains_cm-1": {"50%": 72, "90%": 171}, "percent_of_heat_by_the_lowest_three_branches_in_100_nm_grains": 58, "lattice_thermal_diffusivity_mm2_per_s": 8.9, "isochoric_heat_capacity_MJ_per_m3_K": 1.87, "heat_carriers": {"median_free_path_nm": 91, "median_speed_km_per_s": 2.9, "median_lifetime_ps": 25, "percent_of_heat_capacity_that_carries_half_the_heat": 1.7}, "heat_carriers_along_the_best_direction": {"median_speed_km_per_s": 2.9, "median_lifetime_ps": 21, "percent_of_heat_capacity_that_carries_half_the_heat": 1.3}, "heat_carriers_along_the_worst_direction": {"median_speed_km_per_s": 1.3, "median_lifetime_ps": 61, "percent_of_heat_capacity_that_carries_half_the_heat": 0.18}, "frequency_below_which_heat_is_carried_cm-1": {"50%": 54, "90%": 135}, "percent_of_heat_by_frequency_cm-1": {"0 to 40": 30, "40 to 60": 23, "60 to 80": 18, "80 to 100": 11, "100 to 120": 4, "120 to 140": 4, "140 to 160": 2, "160 to 180": 2, "over 180": 5}, "percent_of_heat_by_branch": {"1": 17, "2": 25, "3": 30, "4": 8, "5": 7, "6": 3, "7 to 27": 10}, "modes_that_carry_the_most_heat": [{"branch": 3, "at": "q = (1/5, 0, 0)", "equivalent_wavevectors": 2, "frequency_cm-1": 23, "speed_km_per_s": 5.0, "lifetime_ps": 190, "percent_of_heat": 2.1}, {"branch": 3, "at": "q = (0, 0, 1/7)", "equivalent_wavevectors": 2, "frequency_cm-1": 31, "speed_km_per_s": 5.7, "lifetime_ps": 150, "percent_of_heat": 1.9}, {"branch": 3, "at": "q = (1/5, 1/19, 0)", "equivalent_wavevectors": 4, "frequency_cm-1": 34, "speed_km_per_s": 5.4, "lifetime_ps": 81, "percent_of_heat": 1.7}, {"branch": 3, "at": "q = (1/5, 1/19, −1/7)", "equivalent_wavevectors": 4, "frequency_cm-1": 34, "speed_km_per_s": 5.5, "lifetime_ps": 78, "percent_of_heat": 1.7}, {"branch": 3, "at": "q = (0, 1/19, 0)", "equivalent_wavevectors": 2, "frequency_cm-1": 32, "speed_km_per_s": 5.9, "lifetime_ps": 98, "percent_of_heat": 1.4}, {"branch": 3, "at": "q = (0, 1/19, 1/7)", "equivalent_wavevectors": 4, "frequency_cm-1": 37, "speed_km_per_s": 4.8, "lifetime_ps": 80, "percent_of_heat": 1.3}, {"branch": 2, "at": "q = (1/5, 1/19, 0)", "equivalent_wavevectors": 4, "frequency_cm-1": 23, "speed_km_per_s": 4.1, "lifetime_ps": 72, "percent_of_heat": 0.9}, {"branch": 2, "at": "q = (0, 1/19, 1/7)", "equivalent_wavevectors": 4, "frequency_cm-1": 29, "speed_km_per_s": 3.8, "lifetime_ps": 82, "percent_of_heat": 0.8}], "heat_capacity_weighted_anharmonic_linewidth_percent_of_frequency": 0.71, "cubic_forces_at_classical_thermal_displacements_percent_of_harmonic": 15, "four_phonon_percent_of_heat_carrying_phonons_scattering": 5, "tunnelling_percent_of_conductivity": 1}, "structure": {"cell": {"a": 12.18, "b": 3.317, "c": 9.865, "beta": 116.62}, "sites": [["Ni", "2a", 0, 0, 0], ["Nb", "4i", 0.3204, 0, 0.7107], ["Se", "4i", 0.0024, 0, 0.7663], ["S", "4i", 0.1997, 0, 0.116], ["S", "4i", 0.335, 0, 0.4555]], "relaxed_in": "r²SCAN+rVV10", "starting_structure": "a calculated one from the Open Quantum Materials Database"}, "ground_state": {"method": "r²SCAN+rVV10", "program": "dft", "energy_above_hull_meV_per_atom": 30, "magnetic_order": "none"}, "notes_on_the_results": {"notes": ["The direction of the lowest principal value lies 10° from a.", "In r²SCAN+rVV10 the crystal has no gap, or one of under 0.1 eV. Heat that electrons carry, which is most of a good metal's, is left out, and so is their scattering of phonons. In our test, InAs, InSb and black phosphorus, whose calculated gaps are under 0.1 eV, came within 13% of their measured conductivities. Cu, TiC and θ-TaN came within 15% of the lattice's part in published calculations that have that scattering, but W was 4 times as high. Al was about 2 to 3.5 times as high as published even without it. TiN, HfN, TaC and NbC, which were checked for their high values, were 4 to 9 times as high as published lattice parts.", "The conductivity would be 6% higher without four-phonon scattering, and 7% lower in the relaxation-time approximation.", "Our own correction for the longest sound waves, which phono3py's mesh samples poorly, gives 7% of the conductivity.", "By the fitted force constants, the lowest optical mode at Γ is 78 cm⁻¹, moving the atoms mostly along b, with 43% of its kinetic energy on Se, 38% on Nb and 19% on S (16% on S1); and the lowest mode of the waves that double the cell, at the zone-boundary point q = (1, 0, 0), is 28 cm⁻¹, moving the atoms mostly along b, with 44% of its kinetic energy on Nb, 30% on Se and 26% on S (14% on S2 and 12% on S1). Under 40 cm⁻¹ the fit can be off by tens of cm⁻¹, and can hide a weak instability. A mode can be low because its atoms are heavy, so these shares needn't show which atom is held most loosely.", "A separate calculation of its harmonic spectrum, by frozen waves, found no imaginary mode at its own wavevectors."]}, "run_times": {"this_property": ["Drawing of randomly displaced supercells: 2 s on 4 vCPUs (AMD EPYC).", "r²SCAN+rVV10 single point, 162 runs: from 10 s (36 atoms, 24 k-points) to 52 s (45 atoms, 60 k-points) on 16 vCPUs (AMD EPYC), summing to 58 min.", "phono3py and FourPhonon, phonon Boltzmann transport with three-phonon scattering and randomly sampled four-phonon processes, after a fit of force constants to given forces (9 atoms, 1,330 three-phonon q-points): 6.3 min on 16 vCPUs (AMD EPYC).", "Together these used 17 vCPU-hours."]}}